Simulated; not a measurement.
{"formula": "GaP", "space_group": "F-43m", "property": "surface energy and band edges", "of": {"face": "(1 0 0)", "termination": "half a plane of Ga, with P at 1.36 Å beneath it as cut"}, "method": {"name": "r²SCAN on a slab, with HSE06 for the band edges that are marked so", "program": "dft", "known_error": "In our tests on ten faces, ionisation energies were on average 0.4 eV off in HSE06 and 0.8 in r²SCAN, and up to 1.1 and 1.7 too low (MgO), and seven faces' affinities 0.3 and 0.4 eV off on average, and up to 0.9 and 1.2; the surface energy is untested."}, "notes": ["The band edges are the crystal's own, and leave out the face's states in the gap.", "The cut leaves half of one plane on each side, and a face that ends in a whole plane can have very different values. The measurements needn't be of this ending.", "The cut breaks 13.5 Ga–P (2.36 Å) bonds per nm², for the two new faces together.", "The slab is bare and stoichiometric. A learned potential (PET-OMat) chose its cut and starting positions, from which r²SCAN relaxed it, with its middle held. A reconstruction may have been missed.", "The remaining notes are on the crystal's structure and ground state.", "The gap in r²SCAN is typically 20 to 30% too narrow, by our tests."], "caution": "Some of these results are doubtful; see the notes after them.", "structure": {"cell": {"a": 5.451}, "sites": [["Ga", "4a", 0, 0, 0], ["P", "4c", 0.25, 0.25, 0.25]], "relaxed_in": "r²SCAN", "starting_structure": "a measured one from the Crystallography Open Database", "slab": {"atoms": 32, "thickness_A": 21.8, "surface_cell": {"a": 5.45, "b": 5.45, "gamma": 90.0}}}, "values": {"surface_energy_J_per_m2": 1.26, "ionisation_energy_eV": 5.06, "electron_affinity_eV": 3.22, "ionisation_energy_hse06_eV": 5.26, "electron_affinity_hse06_eV": 3.0, "gap_at_face_eV": 1.24, "empty_surface_states_below_conduction_bottom_eV": 0.6, "tensile_surface_stress_averaged_over_directions_N_per_m": -0.1, "outer_atoms_move_out_from_slab_middle_A": {"Ga": -1.06}}, "measured": ["The measured ionisation energy is 6.01 eV, on the (110) face (quoted by Chen and Pasquarello, Physical Review B, 2014).", "A measured value depends on the face, and on how clean and flat the surface was.", "Measured: electron affinity 3.4 eV ((100) face, cleaned and annealed surface, UV photoemission).", "Measured: ionisation energy 5.65 eV ((100) face, cleaned and annealed surface, UV photoemission).", "Measured: surface energy 2.6 J/m² (single crystal, (100) face, indentation bend fracture)."], "ground_state": {"method": "r²SCAN", "program": "dft", "energy_above_hull_meV_per_atom": 0, "magnetic_order": "none"}, "notes_on_the_results": {"notes": ["Relaxing moves Ga atoms by up to 1.1 Å, so the values are of a face that has rearranged, and may no longer end as it was cut."]}, "run_times": {"this_property": ["The learned potential PET-OMat, screening and relaxations of candidate slabs, 4 runs (at most 128 atoms): from 22 s (1 face) to 2.2 min (7 faces) on 16 vCPUs (AMD EPYC), summing to 4.0 min.", "r²SCAN relaxation in a fixed cell, 2 runs (cell with vacuum): 35 s (16 atoms, 15 k-points, 3 steps) and 47 s (24 atoms, 9 k-points, 4 steps) on 4 vCPUs (AMD EPYC).", "r²SCAN relaxation in a fixed cell, 2 runs (cell with vacuum): 18 s (32 atoms, 9 k-points, 2 steps) and 21 s (22 atoms, 15 k-points, 4 steps) on 16 vCPUs (AMD EPYC).", "r²SCAN single point, 11 runs: from 3 s (2 atoms, 312 k-points) to 45 s (32 atoms, 16 k-points, cell with vacuum) on 4 vCPUs (AMD EPYC), summing to 2.7 min.", "r²SCAN single point, 9 runs: from 14 s (4 atoms, 3,120 k-points) to 7.7 min (64 atoms, 60 k-points, cell with vacuum) on 16 vCPUs, summing to 21 min.", "r²SCAN single point with band energies, 2 runs (cell with vacuum): 31 s (32 atoms, 16 k-points, bands at 17 k-points) and 42 s (22 atoms, 24 k-points, bands at 33 k-points) on 16 vCPUs.", "r²SCAN single point with band energies (2 atoms, 6×6×6 k-mesh, bands at 1 k-point): 1 s on 4 vCPUs (AMD EPYC).", "HSE06 single point with band energies (2 atoms, 6×6×6 k-mesh, bands at 2 k-points): 9 s on 16 vCPUs (Intel Xeon).", "HSE06 single point, 2 runs (cell with vacuum): 60 s (24 atoms, 9 k-points) and 63 s (16 atoms, 12 k-points) on 16 vCPUs (AMD EPYC).", "Together these used 8.0 vCPU-hours.", "These runs were for 5 cuts of its faces together."]}}